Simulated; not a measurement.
{"defect": "interstitial Zn", "place": "0.7 Å into the amorphous SiO₂ from interface 1, amorphous InGaZnO₄ under amorphous SiO₂", "stack": "amorphous SiO₂ on amorphous InGaZnO₄ (model 2)", "series": ["interstitial Zn in a stack of amorphous SiO₂ on amorphous InGaZnO₄ (model 2), by its depth at interface 1, amorphous InGaZnO₄ under amorphous SiO₂"], "model": "The clean cell has 245 atoms and is 11.0 × 11.0 Å in the plane. It repeats 14 Å of amorphous InGaZnO₄ and 13 Å of amorphous SiO₂, with no vacuum. The periodic stack has 14 Å of amorphous InGaZnO₄ and 13 Å of amorphous SiO₂, with two abrupt interfaces and no hydrogen. Both glasses were melted and quenched together, with walls to keep their cations from mixing, on the learned potential NEP89, and then annealed on the learned potential PET-MAD, while a restraint kept the layers from polarising along the normal. This one was chosen from 8 that r²SCAN relaxed, by their energies, gaps, built-in fields and odd coordinations. r²SCAN aged it by keeping whichever of 280 local disturbances lowered it, and relaxed its atoms and its period at a fixed area. It is one model of many possible local structures.", "method": "Plane-wave PAW DFT in our DFT code, with waves that fade out about a cutoff of 510 eV and end at 561, the one k-point (¼, ¼, ¼) and 0.01 eV of Gaussian smearing. The meta-GGA r²SCAN and the screened hybrid HSE06 each relaxed all the atoms, at a fixed lattice. The learned potential PET-MAD, which knows no charge, relaxed 80 starts near this site and proposed 32 forms. Rough neutral single points, and then the relaxed states' orbitals, suggested which charges could be stable with the Fermi level between about -1.4 and 4.2 eV on HSE06's scale below. No charge past ±4 was tried, nor past ±2 in a cell that differs from the clean one only by an O atom or an added H. r²SCAN relaxed the likeliest forms, and some that were built by rule, with the charge +2, +1, 0 or −1. In each charge that it held, it also relaxed any new form among the lowest two that another learned potential found from those forms and 32 or more distortions. That search had two rounds, whose starts and forms are counted together, repeats included. The second had more and other distortions, and handed up to twice as many forms to r²SCAN. HSE06 relaxed the lowest of them and further starts, with the charge +2, +1, 0 or −1. Each charge's lowest state was then solved again, in every functional, with a free spin and a search for lower electronic states. A charge counts only if it stays at the defect. Its periodic images are removed by this study's own solution of Komsa and Pasquarello's model, with a Gaussian charge and a fitted dipole between layers of calculated permittivity, lined up at the far atoms. As a check, HSE06 relaxed each state again in a cell of twice the area, without that search. A layer's band edges are calculated apart, in the same functional on a k-mesh, and lined up by the potential at its inner atoms. They are the bulk material's, and lack a thin layer's confinement, though a monolayer's are those of the lone sheet. A crystal's have r²SCAN's shift from spin–orbit coupling, which nothing else has, and a glass's lie in the tails of its bands. No energy has vibrations or temperature.", "known_errors": "Against 10 measured levels of dangling bonds at Si and SiC under SiO₂, HSE06 was 0.58 eV off on average (28% of the gap). That failed our check, as it did no better between like cases than predicting no change. On Si its +1/0 levels were on average 0.31 eV too low (28%), and its 0/−1 levels 0.13 eV too high (12%). On SiC those of a C adatom over a second-layer C, which may not be the measured centre, were 2.01 eV too high (62%). Against 46 measured levels of main-group defects in bulk crystals, placed in the middle of such stacks' channels, HSE06 gave a value for 43, and was 0.13 eV off on average (7% of the gap). That missed our marks, but beat predicting no change between like cases. Against 24 measured levels of transition metals placed likewise, HSE06 was 0.18 eV off on average (13% of the gap). That passed our check. Against 9 measured levels in insulators, which are less surely assigned, HSE06 gave a value for 7, and was 0.54 eV off on average (8% of the insulator's calculated gap), mostly too low. That missed our marks, but beat predicting no change between like cases. Against 36 measured valence offsets at insulators, HSE06 was 0.73 eV off on average (36% of their size), mostly too low. That missed our marks, but beat predicting no change between like cases. HSE06's isotropic hyperfine couplings were a median of 22% from 9 measured ones. That missed our marks, but beat predicting no change between like cases. This stack's HSE06 barrier for holes from amorphous InGaZnO₄ into amorphous SiO₂, as a mean over its interfaces, is 0.48 eV (30%) under one laboratory's measurement. A 4×4 k-mesh moved r²SCAN's formation energies of seven defects by up to 0.03 eV (about 1%) in a stack on Si that is 12 Å wide, and a Si vacancy's by 0.18 eV (about 5%) in one of 11 Å. The search for forms had one round unless the method says two, and it can miss a lower one, above all in a glass. After one round, a harder search put some charge over 0.1 eV lower in r²SCAN in 18 of 70 random defects, by 0.55 eV on average (19% of those formation energies) and up to 1.3. After two, a third round did so in 8 of 50 others, by 0.47 eV on average (23% of those formation energies) and up to 1.0. A state with fewer than two unpaired electrons had our DFT code's light search for lower electronic states, and its standard one lowered none of 180 such states. In 139 defects, VASP's r²SCAN levels on the same structures differed by 0.02 eV on average (0.8% of the first layer's HSE06 gap).", "notes": ["In HSE06 these atoms have left their sites in the clean stack, by up to 1.6 Å: in charge 0, O120. The energies and levels of such a charge include that rearrangement.", "In HSE06's charge +2 and 0 the stack has rebonded well beyond the defect, and an atom over 5 Å away has moved by over 1 Å. Its energy and levels include that rearrangement.", "The defect may have further levels in its own layer's wider gap, since a charge whose orbital lies in the bands of amorphous InGaZnO₄ can't be kept on it here.", "At a level outside the gap of amorphous InGaZnO₄, one of the two charges would in time give its carrier to those bands. It stays at the defect here, since this thin cell's gap is wider or its own atoms hold it.", "In the cell of twice the area, the stack rearranged far from the defect in charge 0, so that gives no check."], "conventions": "Edges, levels and orbitals count from each functional's own valence edge of amorphous InGaZnO₄, where that layer comes nearest to the defect. A formation energy has the Fermi level there, and exchanges atoms with hcp Zn. A solid element has its r²SCAN structure, a dense k-mesh, and no spin unless it's Cr, Mn, Fe, Co or Ni. A hybrid's energy for a metal is a doubtful zero, as the program often warned there of an unstable state, and its search lowered Co and Ni by 0.1 to 0.3 eV an atom. Atoms keep their numbers in the clean stack. The near atoms' places count from the defect's centre, with z across the layers. Each is at its periodic image nearest that, so a bond may cross the cell's edge. An IAO charge is an atom's charge in our DFT code's intrinsic atomic orbitals. A distortion includes any shift of whole layers against each other, which so small a cell can exaggerate.", "band_edges_eV": {"HSE06": {"amorphous InGaZnO₄": {"valence": 0.0, "conduction": 2.62}, "amorphous SiO₂": {"valence": -1.43, "conduction": 6.04}}, "HISS": {"amorphous InGaZnO₄": {"valence": 0.0, "conduction": 3.55}, "amorphous SiO₂": {"valence": -1.59, "conduction": 6.95}}, "TASK": {"amorphous InGaZnO₄": {"valence": 0.0, "conduction": 2.47}, "amorphous SiO₂": {"valence": -1.66, "conduction": 6.84}}, "r²SCAN": {"amorphous InGaZnO₄": {"valence": 0.0, "conduction": 1.51}, "amorphous SiO₂": {"valence": -1.41, "conduction": 4.95}}}, "lowest held charges as the Fermi level rises through the gap of amorphous InGaZnO₄": {"HSE06": ["+2"], "HISS": ["+2", "0"], "TASK": ["+2", "0"], "r²SCAN": ["+2"]}, "charge_transition_levels": [{"charges": "+2/+1", "eV": {"HISS": 3.9, "TASK": 2.49, "r²SCAN": 2.51}, "against amorphous InGaZnO₄": {"over the conduction edge": ["HSE06", "HISS", "TASK", "r²SCAN"]}, "in_HSE06": {"both_charges_can_be_the_lowest": false, "mass_weighted_distortion_angstrom_root_u": 15.1, "note": "The two charges differ in their bonds, so the distortion and any relaxation energy include that rebonding, which may have a barrier.", "note_on_the_distortion": "Its largest move is O224's, about 5 Å from the defect, and may be a rearrangement of the stack's own. The atoms within 5 Å of the defect give 8.0 Å√u.", "from the edges of amorphous InGaZnO₄, eV": {"under_conduction": -0.66}, "from the edges of amorphous SiO₂, eV": {"over_valence": 4.71, "under_conduction": 2.76}, "at the fixed atoms of charge +1": {"vertical_level_eV": 0.91, "relaxation_energy_eV": 2.37}, "eV in a cell of twice the area": 3.32}}, {"charges": "+2/0", "against amorphous InGaZnO₄": {"over the conduction edge": ["HSE06", "r²SCAN"], "in the gap": ["HISS", "TASK"]}, "in_HSE06": {"both_charges_can_be_the_lowest": true, "note": "The two charges differ in their bonds, so the distortion and any relaxation energy include that rebonding, which may have a barrier.", "from the edges of amorphous InGaZnO₄, eV": {"under_conduction": -0.03}, "from the edges of amorphous SiO₂, eV": {"over_valence": 4.09, "under_conduction": 3.39}}}, {"charges": "+1/0", "against amorphous InGaZnO₄": {"in the gap": ["HSE06", "HISS", "TASK", "r²SCAN"]}, "in_HSE06": {"both_charges_can_be_the_lowest": false, "note": "The two charges differ in their bonds, so the distortion and any relaxation energy include that rebonding, which may have a barrier.", "from the edges of amorphous InGaZnO₄, eV": {"under_conduction": 0.6}, "from the edges of amorphous SiO₂, eV": {"over_valence": 3.46, "under_conduction": 4.01}, "at the fixed atoms of charge +1": {"vertical_level_eV": 3.25, "relaxation_energy_eV": 1.22}, "at the fixed atoms of charge 0": {"vertical_level_eV": 0.67, "relaxation_energy_eV": 1.35}}}], "charge_states": [{"charge": "+2", "formation_energy_eV": {"HSE06": -5.44, "HISS": -6.57, "r²SCAN": -3.97}, "in_HSE06": {"net_spin_moment_mu_B": 0, "atoms": [{"atom": "Zn246", "bonds_angstrom": {"O180": 1.928, "O134": 1.986, "O233": 2.115, "O204": 2.152}, "bond_angles_degrees": [73.5, 82.5, 107.6, 110.1, 126.6, 144.9], "iao_charge": 1.55}, {"atom": "In28", "bonds_angstrom": {"O241": 2.084, "O120": 2.089, "O224": 2.113, "O113": 2.282, "O106": 2.364}, "iao_charge": 1.27, "iao_charge_in_the_clean_stack": 1.3}, {"atom": "O180", "bonds_angstrom": {"Si151": 1.635, "Zn246": 1.928, "Zn58": 2.086}, "bond_angles_degrees": [98.4, 106.1, 150.8], "iao_charge": -1.12, "iao_charge_in_the_clean_stack": -0.97}, {"atom": "O207", "bonds_angstrom": {"Si153": 1.665, "Si168": 1.665}, "bond_angles_degrees": [125.4], "iao_charge": -0.89, "iao_charge_in_the_clean_stack": -0.87}, {"atom": "In29", "bonds_angstrom": {"O90": 1.996, "O181": 2.058, "O82": 2.129, "O234": 2.137, "O75": 2.391}, "iao_charge_in_the_clean_stack": 1.25}, {"atom": "O224", "bonds_angstrom": {"Si154": 1.655, "Zn44": 1.954, "In28": 2.113}, "bond_angles_degrees": [98.4, 126.1, 135.3], "iao_charge": -1.0, "iao_charge_in_the_clean_stack": -1.04}, {"atom": "In34", "bonds_angstrom": {"O98": 2.016, "O222": 2.091, "O78": 2.092, "O183": 2.324, "O82": 2.363}, "iao_charge": 1.31, "iao_charge_in_the_clean_stack": 1.29}, {"atom": "O192", "bonds_angstrom": {"Si158": 1.616, "In36": 2.205, "In23": 2.314}, "bond_angles_degrees": [90.1, 100.6, 101.8], "iao_charge": -0.89, "iao_charge_in_the_clean_stack": -0.91}], "new_bonds_angstrom": {"In28–O106": 2.36, "In28–O224": 2.11, "In29–O75": 2.39, "In36–O192": 2.21, "In40–O80": 2.48, "O134–Zn246": 1.99, "O180–Zn246": 1.93, "O204–Zn246": 2.15, "O233–Zn246": 2.11}, "broken_bonds_angstrom": {"In28–O180": 3.46, "In28–O207": 2.53, "In29–O224": 3.95, "In34–O192": 3.06}, "largest_move_of_a_host_atom_angstrom": {"beyond": 1.05}, "included_correction_for_periodic_images_eV": 0.23, "near_atoms_angstrom": {"Zn246": [0.08, -0.15, 0.39], "O180": [1.06, 1.51, 0.47], "O233": [-1.21, -1.33, -0.79], "O204": [-1.91, 0.24, 1.09], "O134": [0.7, -1.92, 1.03], "O76": [-0.89, 1.44, -1.82], "O120": [1.68, -1.36, -1.3], "Si157": [-2.58, -0.77, -0.09], "Zn58": [0.89, 2.07, -1.53], "Zn56": [-1.34, -0.1, -2.81], "In36": [0.44, -3.03, -0.78], "Si168": [2.22, -2.15, 1.53], "O113": [2.25, 0.81, -2.5], "O207": [3.08, -0.73, 1.43], "Si151": [1.53, 2.86, 1.28], "Si164": [-2.52, 1.08, 2.41], "Ga6": [1.72, -0.9, -3.11], "In28": [3.52, -0.4, -1.04], "O183": [1.96, 3.5, -2.36], "Si153": [3.8, 0.06, 2.7], "O241": [4.57, 1.27, -0.38], "Si158": [0.07, 5.06, -0.22], "O90": [-3.2, -4.08, -0.9], "O224": [4.76, -2.1, -0.91], "O192": [1.3, -5.06, -0.79], "Zn44": [-4.76, -1.46, -2.01], "Si154": [4.48, -3.45, 0.01], "O106": [5.02, -0.09, -2.84], "O75": [-2.11, -3.42, -4.35], "In23": [0.79, 5.28, -2.95], "O78": [4.51, 3.03, -2.88], "O234": [-4.52, -2.59, -3.56], "In29": [-3.65, -4.4, -2.82], "In34": [3.83, 4.86, -2.13], "O181": [-2.89, 4.79, -3.42], "O98": [4.57, -4.81, -0.81], "O222": [2.73, -5.21, -3.64], "O82": [5.48, -5.16, -3.51]}}, "change of HSE06's formation energy in a cell of twice the area, eV": 0.03, "higher_forms_without_the_electronic_search": {"r²SCAN": [{"eV_higher": 0.82, "net_spin_moment_mu_B": 0, "new_bonds_angstrom": {"In36–O192": 2.23, "Zn56–O77": 2.11, "O76–Zn246": 2.12, "O120–Zn246": 2.29, "O180–Zn246": 2.16, "O204–Zn246": 2.11, "O233–Zn246": 2.08}, "broken_bonds_angstrom": {"In34–O192": 3.11, "Zn56–O233": 3.1}}, {"eV_higher": 0.91, "net_spin_moment_mu_B": 0, "new_bonds_angstrom": {"Ga6–O202": 2.13, "In24–O212": 2.35, "In28–O134": 2.27, "In36–O192": 2.14, "O76–Zn246": 1.87, "O79–Zn246": 1.94, "O186–Zn246": 1.96, "O204–Zn246": 2.13}, "broken_bonds_angstrom": {"Ga15–O191": 2.55, "In24–O79": 3.11, "In33–O186": 3.36, "In34–O192": 3.35, "In36–O87": 3.4, "Zn56–O233": 3.89}}]}}, {"charge": "+1", "formation_energy_eV": {"HSE06": -2.16, "HISS": -2.67, "r²SCAN": -1.46}, "in_HSE06": {"net_spin_moment_mu_B": 1, "atoms": [{"atom": "Zn246", "bonds_angstrom": {"O180": 1.991, "O134": 2.027, "O233": 2.117, "O204": 2.18, "O120": 2.242}, "iao_charge": 1.55}, {"atom": "In28", "bonds_angstrom": {"O241": 2.168, "O120": 2.218, "O113": 2.329, "O207": 2.488}, "bond_angles_degrees": [68.3, 88.6, 89.4, 92.9, 136.2, 149.6], "iao_charge": 0.88, "iao_charge_in_the_clean_stack": 1.3}, {"atom": "O180", "bonds_angstrom": {"Si151": 1.639, "Zn246": 1.991, "Zn58": 2.072}, "bond_angles_degrees": [95.9, 104.9, 151.5], "iao_charge": -1.11, "iao_charge_in_the_clean_stack": -0.97}, {"atom": "In33", "bonds_angstrom": {"O122": 2.086, "O106": 2.096, "O241": 2.107, "O79": 2.122, "O78": 2.16}, "iao_charge_in_the_clean_stack": 1.25}, {"atom": "O186", "bonds_angstrom": {"Si157": 1.616, "Zn44": 1.926}, "bond_angles_degrees": [119.4], "iao_charge": -1.05, "iao_charge_in_the_clean_stack": -1.03}, {"atom": "In34", "bonds_angstrom": {"O98": 2.008, "O222": 2.102, "O78": 2.13, "O183": 2.205, "O82": 2.332}, "iao_charge": 1.28, "iao_charge_in_the_clean_stack": 1.29}, {"atom": "O192", "bonds_angstrom": {"Si158": 1.615, "In36": 2.218, "In23": 2.356}, "bond_angles_degrees": [90.1, 98.3, 101.9], "iao_charge": -0.89, "iao_charge_in_the_clean_stack": -0.91}, {"atom": "Zn56", "bonds_angstrom": {"O76": 1.88, "O131": 1.952, "O86": 2.058, "O77": 2.146}, "bond_angles_degrees": [79.3, 84.8, 84.9, 114.4, 130.6, 144.6], "iao_charge": 1.51, "iao_charge_in_the_clean_stack": 1.52}], "new_bonds_angstrom": {"In36–O192": 2.22, "Zn56–O77": 2.15, "O120–Zn246": 2.24, "O180–Zn246": 1.99, "O204–Zn246": 2.18, "O233–Zn246": 2.12}, "broken_bonds_angstrom": {"In28–O180": 3.14, "In33–O186": 2.71, "In34–O192": 2.92, "Zn56–O233": 3.22}, "largest_move_of_a_host_atom_angstrom": {"within 5 Å": 1.08, "beyond": 0.45}, "hirshfeld_spins": {"In28": 0.47, "O120": 0.1, "O241": 0.07}, "hyperfine_couplings_MHz": [{"atom": "In28", "isotope": "In-115", "isotropic": 10705.7, "principal_values": [10641.4, 10657.7, 10818.0]}, {"atom": "O241", "isotope": "O-17", "isotropic": -114.3, "principal_values": [-136.3, -103.5, -103.2]}, {"atom": "O120", "isotope": "O-17", "isotropic": -78.3, "principal_values": [-112.2, -61.5, -61.3]}, {"atom": "O106", "isotope": "O-17", "isotropic": -83.1, "principal_values": [-100.3, -74.6, -74.4]}], "localised_orbitals": [{"eV": 1.48, "spin": "up", "filling": 1.0, "share_on_the_near_atoms": 0.64, "largest_shares": {"In28": 0.43, "O120": 0.1, "O241": 0.08, "O106": 0.07}}], "included_correction_for_periodic_images_eV": 0.06, "near_atoms_angstrom": {"Zn246": [0.11, -0.28, 0.27], "O180": [1.12, 1.43, 0.45], "O233": [-1.29, -1.56, -0.66], "O204": [0.11, 1.12], "O120": [1.4, -1.22, -1.3], "O134": [0.8, -2.02, 1.03], "O76": [-0.99, 1.52, -1.83], "Zn58": [0.81, 2.07, -1.5], "Si157": [-2.63, -0.93, 0.01], "In36": [0.3, -3.03, -0.79], "Si151": [1.52, 2.79, 1.28], "O113": [2.16, 0.89, -2.53], "Zn56": [-1.16, 0.33, -3.27], "In28": [3.37, -0.28, -0.92], "O207": [3.12, -0.79, 1.5], "Si168": [2.33, -2.25, 1.46], "Si164": [-2.47, 0.92, 2.43], "Ga6": [1.7, -0.85, -3.1], "O186": [-0.28, -1.1], "O131": [0.11, -0.94, -4.04], "O183": [1.84, 3.52, -2.33], "O79": [-3.71, 2.74, -0.88], "O241": [4.54, 1.47, -0.38], "Si158": [0.05, 5.05, -0.17], "O77": [-1.47, 2.1, -4.44], "O192": [1.23, -5.04, -0.78], "O86": [-2.45, -0.39, -4.71], "Zn44": [-4.87, -1.41, -2.02], "O122": [-3.93, 2.4, -3.56], "In33": [-5.18, 1.72], "O106": [5.11, -0.02, -2.96], "In23": [0.64, 5.3, -2.96], "O78": [4.41, 3.07, -2.95], "In34": [3.59, 4.83, -2.08], "O222": [2.56, -5.21, -3.63], "O98": [4.47, -5.3, -0.49], "O82": [5.2, -5.14, -3.41]}}, "change of HSE06's formation energy in a cell of twice the area, eV": 0.07, "higher_forms_without_the_electronic_search": {"HSE06": [{"eV_higher": 0.05, "net_spin_moment_mu_B": 1, "new_bonds_angstrom": {"In36–O192": 2.21, "Zn56–O77": 2.11, "O76–Zn246": 2.18, "O120–Zn246": 2.09, "O180–Zn246": 2.18, "O204–Zn246": 2.14, "O233–Zn246": 2.14}, "broken_bonds_angstrom": {"In34–O192": 3.13, "Zn56–O233": 3.18}}], "r²SCAN": [{"eV_higher": 0.04, "net_spin_moment_mu_B": 1, "new_bonds_angstrom": {"In36–O192": 2.23, "Zn56–O77": 2.14, "O76–Zn246": 2.2, "O120–Zn246": 2.1, "O134–Zn246": 2.28, "O180–Zn246": 2.15, "O204–Zn246": 2.15, "O233–Zn246": 2.17}, "broken_bonds_angstrom": {"In34–O192": 3.13, "Zn56–O233": 3.1}}]}}, {"charge": "0", "in_HSE06": {"net_spin_moment_mu_B": 0, "atoms": [{"atom": "Zn246", "bonds_angstrom": {"O180": 1.951, "O134": 2.038, "O120": 2.043, "O204": 2.131}, "bond_angles_degrees": [79.5, 97.6, 114.9, 116.0, 119.0, 120.1], "iao_charge": 1.53}, {"atom": "In28", "bonds_angstrom": {"O241": 2.21, "Ga6": 2.822}, "bond_angles_degrees": [135.8], "iao_charge": 0.57, "iao_charge_in_the_clean_stack": 1.3}, {"atom": "O113", "bonds_angstrom": {"Ga6": 1.855, "Ga17": 1.863, "Zn58": 2.039}, "bond_angles_degrees": [96.9, 125.0, 132.3], "iao_charge": -0.9, "iao_charge_in_the_clean_stack": -0.85}, {"atom": "O120", "bonds_angstrom": {"Ga6": 1.884, "Zn246": 2.043, "Zn56": 2.089, "In36": 2.166}, "bond_angles_degrees": [92.3, 93.7, 101.6, 116.3, 125.8, 129.9], "iao_charge": -1.03, "iao_charge_in_the_clean_stack": -0.84}, {"atom": "O180", "bonds_angstrom": {"Si151": 1.625, "Zn246": 1.951, "Zn58": 2.075}, "bond_angles_degrees": [88.9, 108.7, 156.3], "iao_charge": -1.13, "iao_charge_in_the_clean_stack": -0.97}, {"atom": "O207", "bonds_angstrom": {"Si153": 1.618, "Si168": 1.636}, "bond_angles_degrees": [144.1], "iao_charge": -0.91, "iao_charge_in_the_clean_stack": -0.87}, {"atom": "In34", "bonds_angstrom": {"O98": 1.984, "O78": 2.093, "O222": 2.134, "O183": 2.181, "O82": 2.249}, "iao_charge": 1.27, "iao_charge_in_the_clean_stack": 1.29}, {"atom": "O192", "bonds_angstrom": {"Si158": 1.612, "In36": 2.164, "In23": 2.337}, "bond_angles_degrees": [92.7, 99.9, 106.6], "iao_charge": -0.89, "iao_charge_in_the_clean_stack": -0.91}], "new_bonds_angstrom": {"In36–O192": 2.16, "Zn56–O120": 2.09, "Zn59–O89": 2.16, "Zn59–O131": 1.98, "O120–Zn246": 2.04, "O134–Zn246": 2.04, "O180–Zn246": 1.95, "O204–Zn246": 2.13}, "broken_bonds_angstrom": {"In28–O113": 2.58, "In28–O120": 3.37, "In28–O180": 3.38, "In28–O207": 2.68, "In34–O192": 3.35, "Zn56–O233": 3.37, "Zn59–O86": 3.2, "Zn59–O109": 2.75}, "largest_move_of_a_host_atom_angstrom": {"within 5 Å": 1.68, "beyond": 1.23}, "localised_orbitals": [{"spin": "both", "filling": 1.0, "share_on_the_near_atoms": 0.64, "largest_shares": {"In28": 0.46, "O113": 0.09}}], "included_correction_for_periodic_images_eV": 0.0, "near_atoms_angstrom": {"Zn246": [0.0, 0.0, 0.0], "O180": [1.04, 1.61, 0.38], "O134": [0.85, -1.74, 0.62], "O120": [0.22, -0.96, -1.79], "O204": [-1.84, -0.2, 1.06], "O76": [-1.03, 1.52, -1.75], "Zn58": [0.76, 2.21, -1.59], "In36": [-0.04, -2.93, -0.92], "O233": [-1.96, -2.27, -0.65], "Si157": [-2.86, 0.09], "Zn56": [-1.18, 0.04, -2.98], "Si168": [2.26, -2.19], "O113": [1.95, 0.98, -2.7], "Si164": [-2.43, 0.65, 2.39], "Si151": [1.54, 2.89, 1.25], "Ga6": [1.57, -0.8, -3.09], "In28": [3.44, -0.3, -1.04], "O207": [3.19, -0.88, 1.57], "O183": [1.88, -2.39], "Si153": [3.87, 0.0, 2.75], "O241": [4.61, 1.44, -0.35], "O192": [1.0, -4.82, -0.75], "Si158": [-0.05, 5.13, -0.13], "Ga17": [2.81, 2.32, -3.67], "O78": [4.43, 2.99, -2.94], "In23": [0.71, 5.36, -2.92], "In34": [3.7, 4.78, -2.15], "O222": [2.64, -5.13, -3.65], "O98": [4.3, -5.35, -0.47], "O82": [5.27, -5.2, -3.4]}}, "higher_forms_without_the_electronic_search": {"r²SCAN": [{"eV_higher": 0.1, "net_spin_moment_mu_B": 0, "new_bonds_angstrom": {"Ga6–O76": 1.91, "In24–O120": 2.1, "In28–O106": 2.49, "In36–O76": 2.19, "In36–O192": 2.16, "Zn56–O120": 1.93, "Zn56–O186": 2.25, "Zn59–O89": 2.2, "Zn59–O131": 1.95, "O76–Zn246": 2.04, "O134–Zn246": 1.98, "O180–Zn246": 1.91, "O204–Zn246": 2.11}, "broken_bonds_angstrom": {"Ga6–O120": 3.7, "In24–O76": 4.81, "In28–O113": 2.52, "In28–O120": 4.99, "In28–O180": 3.39, "In28–O207": 2.82, "In33–O186": 3.17, "In34–O192": 3.15, "In36–O87": 2.79, "In36–O120": 4.78, "Zn56–O131": 2.61, "Zn56–O233": 3.32, "Zn58–O76": 3.18, "Zn59–O86": 3.22, "Zn59–O109": 2.71}}]}}], "charges_tried_and_not_held": {"HSE06": {"−1": "an electron lay in the stack's own empty states, wholly or in part"}, "r²SCAN": {"−1": "an electron lay in the stack's own empty states, wholly or in part"}}, "agreement_of_the_functionals": {"formation_energies_of_one_sign": "3 of 3"}, "run_times": ["r²SCAN relaxation in our DFT code, 20 runs (245 to 246 atoms): 64 to 928 s each on 16 vCPUs (AMD EPYC, AMD EPYC 9755, Intel Xeon).", "search of the defect's forms with the learned potential PET-MAD, 2 runs (246 atoms): 274 to 378 s each on 16 vCPUs (AMD EPYC, Intel Xeon).", "r²SCAN single point with a search for lower states in our DFT code, 4 runs (245 to 246 atoms): 119 to 487 s each on 16 vCPUs (AMD EPYC, Intel Xeon).", "r²SCAN rough single points on the proposed forms in our DFT code, 8 runs (246 atoms): 95 to 199 s each on 16 vCPUs (AMD EPYC, Intel Xeon).", "relaxations with a learned potential, and not DFT, 6 runs (246 atoms): 10 to 19 s each on one shared H100.", "HSE06 relaxation in our DFT code, 4 runs (245 to 246 atoms): 493 to 882 s each on 16 vCPUs (AMD EPYC, Intel Xeon).", "HSE06 single point with a search for lower states in our DFT code (245 atoms): 36 s on one H200.", "HSE06 relaxation in our DFT code, 3 runs (246 atoms): 588 to 739 s each on 32 vCPUs (AMD EPYC).", "HSE06 single point with a search for lower states in our DFT code, 6 runs (246 atoms): 707 to 2,499 s each on 32 vCPUs (AMD EPYC, Intel Xeon).", "HISS single point with a search for lower states in our DFT code, 3 runs (246 atoms): 1,525 to 1,885 s each on 32 vCPUs (Intel Xeon).", "HISS single point with a search for lower states in our DFT code (245 atoms): 61 s on one H200.", "TASK single point with a search for lower states in our DFT code, 4 runs (245 to 246 atoms): 146 to 311 s each on 16 vCPUs (AMD EPYC).", "HSE06 relaxation in our DFT code (490 atoms): 28 s on one H200.", "HSE06 relaxation in our DFT code, 3 runs (491 atoms): 53 to 95 s each on one H100."]}